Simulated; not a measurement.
{"step": "Si–Si + a free H atom → Si• + H–Si, or a bridge of H", "site": "a vacancy of O", "place": "5.9 Å into the amorphous SiO₂ from interface 2, amorphous InGaZnO₄ over amorphous SiO₂", "stack": "amorphous SiO₂ on amorphous InGaZnO₄", "series": ["the reactions of one O vacancy (at O96, a vacancy of O) in a stack of amorphous SiO₂ on amorphous InGaZnO₄, by the reagent", "the step Si–Si + a free H atom → Si• + H–Si, or a bridge of H, at the O vacancy of amorphous SiO₂ in a stack of amorphous SiO₂ on amorphous InGaZnO₄, by its depth at interface 2, amorphous InGaZnO₄ over amorphous SiO₂"], "model": "The clean cell has 245 atoms and is 11.0 × 11.0 Å in the plane. It repeats 14 Å of amorphous InGaZnO₄ and 12 Å of amorphous SiO₂, with no vacuum. The periodic stack has 14 Å of amorphous InGaZnO₄ and 12 Å of amorphous SiO₂, with two abrupt interfaces and no hydrogen. Both glasses were melted and quenched together, with walls to keep their cations from mixing, on the learned potential NEP89, and then annealed on the learned potential PET-MAD, while a restraint kept the layers from polarising along the normal. This one was chosen from 8 that r²SCAN relaxed, by their energies, gaps, built-in fields and odd coordinations. r²SCAN aged it by keeping whichever of 644 local disturbances lowered it, and relaxed its atoms and its period at a fixed area. The disorder of so small a cell leaves a built-in field of about 0.6 V/nm in the amorphous SiO₂, in r²SCAN. It is one model of many possible local structures.", "method": "Plane-wave PAW DFT in our DFT code, with waves that fade out about a cutoff of 510 eV and end at 561, the one k-point (¼, ¼, ¼) and 0.01 eV of Gaussian smearing. A model of springs sketched routes for this step, with its possible partners and the sides from which they meet. A learned potential followed those, and proposed 3 routes. The meta-GGA r²SCAN took a single point at each one's top, and relaxed the ends of the lowest 2, with all atoms free in a fixed lattice. It ran a climbing-image nudged elastic band of five inner images on 1 of them. The screened hybrid HSE06 then relaxed that route's ends and band again. The values in the double range-separated hybrid HISS and the long-range corrected hybrid LC-ωPBE are single points on HSE06's structures. The values in r²SCAN+rVV10 and the GGA RPBE are single points on r²SCAN's structures. The periodic images of each stage's fitted dipole are removed by this study's own model of layered dielectrics. Every functional's start, top and end were solved with a search for lower electronic states. This is one step at one site of one model, and another mechanism can be lower. The energies have no vibrations, tunnelling or temperature.", "known_errors": "Against 10 measured activation energies of H₂'s reaction with dangling bonds and of the H's loss, with zero-point terms, HSE06 was 0.35 eV off on average (16% of their size). That missed our marks, but beat predicting no change between like cases. The others' mean misses were: HISS 0.36 eV (17%), r²SCAN 0.39 eV (18%). At the Si and Ge of a channel, its barriers counted from H₂ in the gas were on average 0.33 eV too low (21%), and its energies to free an H atom 0.48 eV too high (18%). Some of the measured barriers count from H₂ dissolved in the oxide, which could move that first error by 0.1 eV (6%) either way. Those are all in Si, SiGe, SiC or SiO₂, and no other material's, passivant's or step's energy was checked. In 162 cases drawn at random, a wider search from another seed found a top over 0.1 eV lower in r²SCAN for 11, by up to 1.05 eV (65% of its barrier). In 124 cases, VASP's r²SCAN barrier on the same structures differed by 0.01 eV on average (0.9%). A site alone was relaxed once from the clean stack's structure, with no search for lower forms. ", "notes": ["In r²SCAN the start lies under 0.03 eV below the top, and so is hardly a minimum.", "In HSE06, HISS, LC-ωPBE, r²SCAN, r²SCAN+rVV10 and RPBE the end has an electron in the stack's own bands, or on atoms further from the site. Its energy then may depend on this thin cell, so no barrier or reaction energy uses it."], "conventions": "The reaction energy is the end's less the start's. Each is this route's own local minimum, with the reactants or the products side by side, and their lowest form can lie well under it. Atoms keep their numbers in the clean stack, but for added ones and the site's own H, which follow those, and z runs across the layers. Each near atom is given in one periodic image, so a bond may cross the cell's edge. An IAO charge is an atom's charge in our DFT code's intrinsic atomic orbitals.", "bonds_in_HSE06": {"broken": ["Si146–Si173"], "formed": ["Si146–H246", "Si173–H246"]}, "barrier_eV": {"HSE06": 0.06, "HISS": 0.08, "LC-ωPBE": 0.09, "r²SCAN": 0.01, "r²SCAN+rVV10": 0.01, "RPBE": 0.06}, "eV over the neutral site alone and a free H atom": {"start": {"HSE06": 0.04, "HISS": 0.03, "LC-ωPBE": 0.04, "r²SCAN": -0.08, "r²SCAN+rVV10": -0.16, "RPBE": 0.14}, "top": {"HSE06": 0.1, "HISS": 0.1, "LC-ωPBE": 0.13, "r²SCAN": -0.07, "r²SCAN+rVV10": -0.15, "RPBE": 0.21}}, "agreement_of_the_functionals": {"spread_of_the_barrier": "0.08 eV, or 133% of HSE06's barrier"}, "paths": {"HSE06": {"distance_along_it_angstrom": [0.0, 1.43, 2.53, 3.47, 3.65, 4.21, 5.46], "uncorrected_energy_eV": [0.0, 0.06, -0.32, -0.36, -0.39, -0.41, -1.04], "lengths_angstrom": {"Si146–Si173": [2.35, 2.36, 2.58, 2.82, 2.79, 2.99, 2.98], "Si146–H246": [4.07, 2.7, 2.36, 2.35, 2.45, 2.13, 1.65], "Si173–H246": [3.3, 2.23, 1.52, 1.46, 1.46, 1.51, 1.56]}}, "r²SCAN": {"distance_along_it_angstrom": [0.0, 0.89, 1.75, 2.6, 3.36, 4.19, 4.95], "uncorrected_energy_eV": [0.0, 0.01, -0.23, -0.42, -0.5, -1.2, -1.27], "lengths_angstrom": {"Si146–Si173": [2.35, 2.36, 2.43, 2.61, 2.92, 2.96, 2.98], "Si146–H246": [3.83, 2.96, 2.34, 2.38, 2.25, 1.69, 1.65], "Si173–H246": [3.12, 2.5, 1.67, 1.5, 1.49, 1.57, 1.57]}}}, "hydrogen's_vibrations_in_r²SCAN": {"moving_atoms_with_all_others_held": ["H246"], "harmonic_modes_per_cm": {"start": [85, 232, 255], "top": ["172i", 326, 359], "end": [839, 1134, 2057]}, "zero_point_energy_to_add_eV": {"barrier": {"H": 0.007, "D": 0.005}, "reverse_barrier": {"H": -0.207, "D": -0.147}, "reaction_energy": {"H": 0.214, "D": 0.152}}}, "electrons_in_HSE06": {"gap of amorphous InGaZnO₄, eV": 2.62, "start": {"iao_charges": {"H246": 0.01, "Si173": 1.35, "Si146": 1.44}, "hirshfeld_spins": {"H246": 0.84}, "localised orbitals over the valence edge of amorphous InGaZnO₄": [{"eV": 0.03, "spin": "down", "filling": 1.0, "largest_shares": {"Si173": 0.24, "Si146": 0.21, "O77": 0.11, "O197": 0.09}}, {"eV": 0.05, "spin": "up", "filling": 1.0, "largest_shares": {"Si173": 0.23, "Si146": 0.2, "O77": 0.11, "O197": 0.08}}]}, "top": {"iao_charges": {"H246": 0.03, "Si173": 1.31, "Si146": 1.45}, "hirshfeld_spins": {"H246": 0.67}, "localised orbitals over the valence edge of amorphous InGaZnO₄": [{"eV": -0.04, "spin": "down", "filling": 1.0, "largest_shares": {"Si173": 0.2, "Si146": 0.17, "O77": 0.1, "O193": 0.09}}, {"eV": 0.75, "spin": "up", "filling": 1.0, "largest_shares": {"H246": 0.35, "Si146": 0.17, "Si173": 0.16, "O77": 0.08}}, {"eV": 5.05, "spin": "down", "filling": 0.0, "largest_shares": {"H246": 0.55}}]}, "end": {"iao_charges": {"H246": -0.23, "Si173": 1.74, "Si146": 1.81}, "hirshfeld_spins": {"In23": 0.03, "In39": 0.03, "In40": 0.03, "Zn51": 0.02}}}, "ends_in_HSE06": {"start": [{"atom": "H246", "bonds_angstrom": {}}, {"atom": "Si173", "bonds_angstrom": {"O77": 1.621, "O84": 1.628, "O126": 1.631, "Si146": 2.349}, "bond_angles_degrees": [99.9, 103.1, 107.6, 109.8, 110.9, 124.7]}, {"atom": "Si146", "bonds_angstrom": {"O193": 1.607, "O197": 1.628, "O236": 1.646, "Si173": 2.349}, "bond_angles_degrees": [101.5, 107.7, 108.2, 109.1, 112.3, 117.6]}], "end": [{"atom": "H246", "bonds_angstrom": {"Si173": 1.565, "Si146": 1.651}, "bond_angles_degrees": [135.7]}, {"atom": "Si173", "bonds_angstrom": {"H246": 1.565, "O77": 1.573, "O126": 1.577, "O84": 1.589}, "bond_angles_degrees": [98.8, 103.0, 107.5, 109.6, 114.9, 120.9]}, {"atom": "Si146", "bonds_angstrom": {"O193": 1.563, "O197": 1.569, "O236": 1.589, "H246": 1.651}, "bond_angles_degrees": [97.1, 97.5, 107.9, 115.3, 116.5, 117.7]}]}, "near_atoms_in_HSE06_angstrom": {"start": {"H246": [0.94, -0.89, 0.58], "Si173": [0.46, 2.13, -0.68], "O84": [1.75, 1.27, -1.19], "O93": [-1.97, 0.97, 1.28], "O126": [0.6, 2.31, 0.93], "Si146": [-1.48, 1.38, -1.78], "O193": [-1.59, -0.19, -2.12], "O240": [-0.83, -2.47, -1.24], "O99": [-0.46, -0.08, 3.15], "Si168": [-1.08, -1.64, -2.58], "O236": [-2.85, 1.81, -0.98], "Si166": [-3.28, 1.56, 0.56], "Si160": [1.63, 2.66, 2.12], "Si142": [3.36, 1.35, -1.05], "Si150": [-0.5, -3.76, -0.35], "O76": [0.23, -1.57, -3.49], "O77": [0.52, 3.65, -1.23], "Si152": [1.07, -0.03, 3.7], "O110": [3.81, 0.59, 0.3], "O113": [1.07, -3.8, 0.05], "O118": [1.82, -1.47, 3.37], "O197": [-1.4, 2.2, -3.18], "O120": [3.08, 3.16, 1.57], "O139": [3.75, 2.93, -0.93], "O112": [1.04, 2.59, -4.14], "Si161": [-0.46, 3.16, -4.09], "Si159": [0.16, 5.0, -2.02], "Si145": [3.75, 3.96, 0.3]}, "top, those over 0.1 Å from the start": {"H246": [0.0, 0.0, 0.0]}, "end, those over 0.1 Å from the start": {"H246": [-0.58, 1.31, -0.89], "Si173": [0.65, 2.24, -0.6], "O93": [-1.94, 1.03, 1.2], "O126": [0.74, 2.43, 0.96], "Si146": [-1.79, 1.27, -2.0], "O193": [-1.77, -0.27, -2.27], "O99": [-0.42, -0.02, 3.05], "O236": [-2.96, 1.78, -1.05], "Si160": [1.75, 2.72, 2.21], "O77": [0.23, 3.6, -1.28], "O120": [3.2, 3.18, 1.63], "Si159": [0.06, 5.02, -2.05]}}, "run_times": ["r²SCAN relaxation in our DFT code (245 atoms): 102 s on 16 vCPUs (AMD EPYC).", "r²SCAN single point with a search for lower states in our DFT code, 5 runs (244 to 245 atoms): 126 to 459 s each on 16 vCPUs (AMD EPYC, Intel Xeon).", "sketches of the reaction's routes from a model of springs: 5 s on 2 vCPUs (AMD EPYC).", "searches for saddles and their ends with a learned potential, and not DFT (245 atoms): 95 s on one shared H100.", "r²SCAN single point in our DFT code, 3 runs (245 atoms): 74 to 193 s each on 16 vCPUs (AMD EPYC, Intel Xeon).", "r²SCAN relaxation of a reaction's end in our DFT code, 5 runs (244 to 245 atoms): 123 to 399 s each on 16 vCPUs (AMD EPYC, Intel Xeon).", "r²SCAN elastic band in our DFT code (245 atoms): 2,033 s on 32 vCPUs (Intel Xeon).", "HSE06 relaxation in our DFT code (245 atoms): 22 s on one H200.", "HSE06 single point with a search for lower states in our DFT code, 5 runs (244 to 245 atoms): 37 to 43 s each on one H200.", "HSE06 relaxation of a reaction's end in our DFT code, 3 runs (244 to 245 atoms): 19 to 33 s each on one H200.", "HSE06 elastic band in our DFT code (245 atoms): 487 s on one H200.", "HISS single point with a search for lower states in our DFT code, 5 runs (244 to 245 atoms): 49 to 68 s each on one H200.", "RPBE single point with a search for lower states in our DFT code, 5 runs (244 to 245 atoms): 87 to 263 s each on 16 vCPUs (AMD EPYC, Intel Xeon).", "r²SCAN+rVV10 single point with a search for lower states in our DFT code, 5 runs (244 to 245 atoms): 108 to 359 s each on 16 vCPUs (AMD EPYC, Intel Xeon).", "LC-ωPBE single point with a search for lower states in our DFT code, 5 runs (244 to 245 atoms): 66 to 81 s each on one H200.", "r²SCAN displacements of hydrogen in our DFT code, 3 runs (245 atoms): 503 to 674 s each on 16 vCPUs (AMD EPYC, Intel Xeon)."]}